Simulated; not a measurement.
{"formula": "Rb2TaBr5Cl", "space_group": "I4mm", "property": "refractive index and optical absorption", "method": {"name": "r²SCAN+rVV10 by independent particles, moved to HSE06's gap, without excitons, local fields, phonons or spin–orbit coupling", "program": "dft", "known_error": "We have no test on magnets, and in our tests on 54 other crystals with direct gaps over 1.2 eV, it missed the refractive index measured below the gap by 3% on average."}, "notes": ["Spin–orbit coupling, which is left out, may change the gap and this spectrum.", "The onsets share the error of HSE06's gap. In our one test on a magnet of a 4d or 5d metal HSE06's gap was about 2 eV wider than the measured one, and in 44 magnetic insulators of 3d metals it missed by 0.7 eV on average.", "The remaining notes are on the crystal's structure and ground state.", "Without a U, the gap in r²SCAN+rVV10 of a compound with moments on an open d shell can be several times too narrow.", "The magnetic orders were compared without spin–orbit coupling, which is strong on Ta, and can change which is lowest.", "r²SCAN+rVV10 can choose the wrong magnetic order, or give one to a crystal that really has none."], "caution": "Some of these results are doubtful; see the notes after them.", "structure": {"cell": {"a": 7.603, "c": 9.796}, "sites": [["Rb", "4b", 0, 0.5, 0], ["Ta", "2a", 0, 0, 0.2476], ["Br", "2a", 0, 0, 0.5052], ["Br", "8c", 0.2412, 0.2412, 0.2501], ["Cl", "2a", 0, 0, 0.0069]], "relaxed_in": "r²SCAN+rVV10", "starting_structure": "a calculated one from the Alexandria database"}, "values": {"refractive_index_at_long_wavelengths": 1.92, "electronic_permittivity": 3.68, "refractive_index_at_589_nm": 1.99, "refractive_index_at_589_nm_by_polarisation": {"across c": 1.98, "along c": 1.99}, "birefringence_at_long_wavelengths": 0.025, "birefringence_at_589_nm": 0.018, "abbe_number": null, "onset_of_direct_absorption_at_1_per_μm_eV": 1.63, "onset_above_band_gap_eV": 0.28, "onset_of_direct_absorption_at_10_per_μm_eV": 2.67, "direct_absorption_at_589_nm_per_μm": 0.27, "efficiency_of_an_ideal_solar_cell_0.5_μm_thick_by_direct_absorption_percent": 6.5}, "ground_state": {"method": "r²SCAN+rVV10", "program": "dft", "energy_above_hull_meV_per_atom": 0, "magnetic_order": "antiferromagnetic"}, "notes_on_the_results": {"notes": ["Every transition is moved up by 0.90 eV, which makes the least direct gap 1.36 eV, as in HSE06. That is also its band gap.", "The transition across r²SCAN+rVV10's least direct gap is forbidden or nearly so: its Kane energy 2|p|²/m is under 0.01 eV. The first transition at that point whose mean Kane energy is 1 eV or more lies 2.72 eV higher.", "Some polarisation reaches 1 per μm at 1.61 eV, and each has done so by 2.64 eV. But they don't all reach it at once until 3.81 eV.", "Up to 8 eV, the mean ε₂, smoothed by 0.1 eV, has peaks of 0.14 at 1.7 eV, 0.82 at 2.7 eV, 3.2 at 4.5 eV and 3.1 at 7.2 eV.", "Light of 589 nm lies above the direct gap, so the index there is the real part of a complex one, which we haven't tested and which can change fast with the wavelength. The mean index rises by 0.1421 from 656 to 486 nm, for an Abbe number of 6.9, which doesn't count, since the crystal absorbs at or near those wavelengths.", "Sunlight (AM1.5G) offers 34.5 mA/cm² above the band gap of 1.36 eV, of which a film 500 nm thick on a mirror, with no reflection at its front, absorbs 7.0. With only the radiative loss of a perfect absorber with that gap, a film's efficiency would be 6.5%. That is as uncertain as the absorption near the edge.", "The shift exceeds the gap that it corrects, so the strength of the absorption near the edge is uncertain. Where that absorption is strong, the index is uncertain too, even at long wavelengths. In a magnet one shift for all transitions is crude, and those within an ion's own shell, which colour many such crystals, are missing.", "The order of its spins splits polarisations that the given structure makes alike, so the spread of the onsets is unsure, and the birefringence may owe something to that order."]}, "run_times": {"this_property": ["HSE06 single point with band energies (18 atoms, 16 k-points, bands at 6 k-points, spin-polarised): 78 s on 16 vCPUs (Intel Xeon).", "r²SCAN+rVV10 single point with independent-particle optics (18 atoms, 64 k-points, 182 bands, k·p interpolation between the k-points, spin-polarised): 95 s on 16 vCPUs (Intel Xeon).", "r²SCAN+rVV10 single point with independent-particle optics (18 atoms, 64 k-points, 1 k-point for the optics, 34 empty bands, spin-polarised): 38 s on 16 vCPUs (Intel Xeon).", "Together these used 56 vCPU-minutes."]}}